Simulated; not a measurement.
{"formula": "FeRh2Pt9", "space_group": "P4/mmm", "property": "magnetocrystalline anisotropy and orbital moments", "method": {"name": "r²SCAN with spin–orbit coupling, in the projected form, by second variation, summed by tetrahedra", "program": "dft", "known_error": "On 20 ferromagnetic metals in our tests, given their measured structures and orders, it had the measured easy direction for 16 and the anisotropy constant within a factor of two for 10, but another order can reverse its sign. r²SCAN has no unique form for spins that can tilt. On 60 random magnets with small cells, in the DFT code but with smearing, older PAW data and coarser k-meshes, the spin–orbit part in its multicollinear form, which we trust less, differed from the projected form's by a median of 21%, and had the other sign for 6. In the projected form, second variation came within 10% of self-consistent runs for 56 of the 58 of those that had both."}, "notes": ["These values belong to the calculated collinear order, which may well not be the real one, and another order would have others.", "With so heavy an element, second variation can be a third off a self-consistent result.", "The anisotropy is for 0 K, and includes the dipolar energy. We haven't tested the orbital moments against measurements.", "An element's sites are numbered as they come in the structure.", "The remaining notes are on the crystal's structure and ground state.", "r²SCAN puts the magnetic metals Cr, Fe and Co too low in energy beside many of their compounds, so one that has been made can seem unstable, most of all where that element is among its competing phases.", "r²SCAN can give a metal moments that are too large, or that the real one lacks, and can choose the wrong order."], "caution": "The crystal's structure or ground state is in some doubt; see the notes after the results.", "values": {"anisotropy_constant_MJ_per_m3": 2.07, "anisotropy_energy_meV_per_magnetic_atom": 2.3, "easy_axis": "c", "direction_is_clear_of_the_k_point_error": true, "orbital_moments_μB": {"spins along c": {"Fe": 0.083, "Rh": -0.013, "Pt1": 0.059, "Pt3": 0.01, "Pt4": 0.037}, "spins along a": {"Fe": 0.083, "Rh": 0.015, "Pt1": 0.046, "Pt3": 0.022, "Pt4": 0.044}}}, "structure": {"cell": {"a": 3.899, "c": 11.712}, "sites": [["Fe", "1a", 0, 0, 0], ["Rh", "2g", 0, 0, 0.3376], ["Pt", "1c", 0.5, 0.5, 0], ["Pt", "2e", 0, 0.5, 0.5], ["Pt", "2h", 0.5, 0.5, 0.3291], ["Pt", "4i", 0, 0.5, 0.1623]], "relaxed_in": "r²SCAN", "starting_structure": "a calculated one from the Alexandria database"}, "ground_state": {"method": "r²SCAN", "program": "dft", "energy_above_hull_meV_per_atom": 20, "magnetic_order": "antiferromagnetic", "kind_of_order_is_decided_in_this_method": false}, "notes_on_the_results": {"notes": ["In the calculated order, spins are parallel out to 11.70 Å, and opposed in all of the Fe–Fe pairs at 11.71 Å and in none at 12.33 Å. The real crystal's pattern can be another.", "Spin–orbit coupling is added to the collinear state by second variation. In r²SCAN the spin moments within atomic spheres are Fe ±3.58, Rh ±0.31, Pt1 ±0.29, Pt3 ±0.10, Pt4 ±0.23 μB. The magnetic atoms are taken to be those of Fe.", "The easy axis is c. Spins at right angles to it, along a, cost 2.30 meV per magnetic atom more, so K = 2.07 MJ/m³, to within about 0.36 from the k-points and how they are summed.", "In meV per magnetic atom, the energy along a less that along c is made of +1.61 from spin–orbit coupling in second variation with smearing, +0.80 from removing the smearing and −0.11 from the dipolar fields between the atoms (without a sample's shape). Half the change in each element's spin–orbit energy is Fe −0.12, Rh −0.04, Pt +1.56. That splits what two elements cause together equally between them, and would add up to the first part if second order were exact.", "Orbital moments are means over a site's atoms, projected on orthogonalised (Löwdin) atomic orbitals, in second variation, and positive where parallel to the atom's spin.", "The dipolar part is summed over the spin density of the run without spin–orbit coupling. It leaves out each atom's field on itself, taking an atom to be all the points that lie nearest to it.", "In its projected form, r²SCAN sees the spin density only along the direction that is being tested, so a tilt of the spins away from that direction has no exchange field.", "The finest k-mesh has 2,700 points. The directions' energies are summed on it by tetrahedra, which have no smearing but converge more slowly with the k-mesh. The density, the spin and orbital moments and the elements' shares have a Gaussian smearing of 0.1 eV. The PAW data and the cutoff, of 627 eV, are the defaults of the DFT code.", "The remaining notes are on the crystal's structure and ground state.", "The magnetic order is undecided, since the lowest states are too close to rank with confidence."]}, "run_times": {"this_property": ["r²SCAN single point (24 atoms, 100 k-points, spin-polarised): 66 s on 8 vCPUs (Intel Xeon).", "NumPy and SciPy, dipolar sum over the spin density: 17 s on 8 vCPUs (Intel Xeon).", "r²SCAN single point with force-theorem magnetic anisotropy, continued from the converged state, 3 runs (24 atoms, 100 k-points, spin-polarised): from 2.4 min to 15 min (2,700-point k-mesh for the non-self-consistent bands) on 8 vCPUs (Intel Xeon), summing to 24 min.", "Together these used 3.4 vCPU-hours."]}}